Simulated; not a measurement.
{"formula": "MgMn2Ga2", "space_group": "P4/mbm", "property": "magnetic ground state among collinear orders", "method": {"name": "r²SCAN", "program": "dft", "known_error": "On metals of V to Ni other than oxides and halides in our tests, it told rightly whether a magnet has a net moment or is an antiferromagnet in 82 of 96, made strong magnets' net moments 14% too large on average, and gave moments to 13 of 22 that have no magnetic order. Its competing phases and elements may have used any of our builds. Put on one zero, their energies agreed within 0.13 meV per atom in nine of ten, but about one magnetic run in fifty ended in another state."}, "notes": ["The moments are spins alone, and a site's is that within a sphere whose radius is about 0.4 of its atom's shortest bond.", "Moments that are too large can reverse the polarisation's sign, as they do in iron.", "In our tests r²SCAN made most magnetic metals' net moments too large, a few by over half. A weak moment can be several times too large, and even a large one may not be real.", "r²SCAN's large moments on Mn made several metals' volumes over 5% too large in our tests."], "caution": "Some of these results are doubtful; see the notes after them.", "values": {"magnetic_order": "ferromagnetic", "kind_of_order_is_decided_in_this_method": true, "net_moment_μB_per_formula_unit": 6.72, "magnetisation_T": 0.99, "site_moments_μB": {"Mg": -0.12, "Mn": 3.51, "Ga": -0.11}, "spin_polarisation_at_fermi_level_percent": -8, "list_of_orders": [{"order": "parallel spins", "energy_meV_per_magnetic_atom": 0}, {"order": "spins opposed in none of the Mn–Mn pairs at 2.99 Å, all at 3.64 Å, half at 3.79 Å and none at 5.35 Å", "energy_meV_per_magnetic_atom": 27}, {"order": "spins opposed in all of the Mn–Mn pairs at 2.99 Å, none at 3.64 Å, none at 3.79 Å and none at 5.35 Å", "energy_meV_per_magnetic_atom": 28}, {"order": "spins opposed in half of the Mn–Mn pairs at 2.99 Å, none at 3.64 Å, none at 3.79 Å and none at 5.35 Å", "energy_meV_per_magnetic_atom": 43}]}, "structure": {"cell": {"a": 7.249, "c": 2.998}, "sites": [["Mg", "2a", 0, 0, 0], ["Mn", "4h", 0.1769, 0.6769, 0.5], ["Ga", "4g", 0.3762, 0.8762, 0]], "relaxed_in": "r²SCAN", "starting_structure": "a calculated one from the Alexandria database"}, "ground_state": {"method": "r²SCAN", "program": "dft", "energy_above_hull_meV_per_atom": 35}, "notes_on_the_results": {"notes": ["By their coarse meshes of k-points, the list's energies can be several meV off.", "The polarisation is averaged over about 0.1 eV, and is negative since it favours the minority spin.", "This is the lowest state found from 11 collinear starts. The list's distances and energies, per Mn, are from rougher runs with fewer k-points, on the structure relaxed from parallel spins. With the two compared states relaxed and with the full k-points, the best other state lies 12.7 meV per Mn higher. The list leaves out further states, from +63 up.", "The best other state, which lay at +27 meV per Mn in the rougher runs, has relaxed into a structure that differs from the ground state's by a strain of up to 1.6% and shifts of up to 0.08 Å. A start with parallel spins that is relaxed from there reaches no clearly lower form."]}}